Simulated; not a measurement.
{"material": "amorphous Al₄₂Si₄₀Hf₁₈ oxide", "family": "amorphous high-κ oxides", "design": {"base": "Al", "second": "Hf", "second_percent": 18, "third": "Si", "third_percent": 40, "fourth": null, "fourth_percent": 0, "nitrogen": 0}, "nominal_atomic_percent": {"Al": 15.05, "Hf": 6.45, "O": 64.16, "Si": 14.34}, "method": "One cell of this glass, which learned potentials quenched from the melt and DFT then relaxed. One cell's values scatter about the glass's. Springs kept the hot anions from pairing. So fast a quench leaves more disorder than a real glass has, and the composition may really crystallise or unmix. VASP then calculated the cells in r²SCAN+rVV10 at one k-point, without spin. A cell counts as relaxed if no force is over 0.15 eV/Å. A learned potential proposes how the ions follow a strain or a field, and directions in which it slides are pinned. That can leave one cell's modulus a fifth too high. The moduli are Voigt's averages, an upper bound. Neighbours are counted within 1.32 times the cation's usual distance to its three nearest anions, and their means are over the cations. The mean bond length averages each kind of bond's median. The formation energy is from the elements' crystals and molecules, whose runs had their own cutoff and k-meshes, with no correction. The electrons' responses are plain r²SCAN's. The spectrum is of independent electrons on a finer mesh, with the empty bands raised by HSE06's shift. Tauc's line is fitted where α is 30,000 to 200,000 per cm, and no gap is given where it ends well below the cells' lowest transitions. The index is at 633 nm, from ε∞ in a finite field, with that spectrum's dispersion.", "check_against_measurements": {"summary": "Against measurements on dense films and bulk glasses of oxides and oxynitrides, this method's mean error, and its root-mean-square error in a change, were: density 1% low and 5% (45 cases); Young's modulus 18% low and 21% (29 cases); index 1% high and 3% (34 cases); dielectric constant κ 3% low and 37% (76 cases); Tauc gap 13% low and 23% (31 cases, and 1 with no value). Over amorphous materials of all sorts, they were 1% high and 2% for 50 bond lengths, and 1% high and 13% for 53 coordination numbers. No formation energy or thermal conductivity was compared.", "properties": {"density": {"bar": "met", "least_change_taken_as_resolved": "12%"}, "Young's modulus": {"bar": "missed, with an error in a change of 21% (23% among films), against a bar of 11% and 64% for predicting no change", "least_change_taken_as_resolved": "26%"}, "refractive index": {"bar": "missed, with an error in a change of 4.1% among films, against a bar of 3.5% and 19% for predicting no change", "least_change_taken_as_resolved": "7%"}, "dielectric constant κ": {"bar": "missed, with an error in a change of 37% (45% among films), against a bar of 15% and 90% for predicting no change", "least_change_taken_as_resolved": "57%"}, "Tauc gap": {"bar": "missed, with an error in a change of 23%, against a bar of 9% and 39% for predicting no change", "least_change_taken_as_resolved": "26%"}, "mean bond length": {"bar": "missed, with an error in a change of 2.7% among films, against a bar of 2% and 22% for predicting no change", "least_change_taken_as_resolved": "4%"}, "mean coordination number": {"bar": "missed, with an error in a change of 13% (15% among films), against a bar of 10% and 69% for predicting no change", "least_change_taken_as_resolved": "17%"}}}, "atoms_in_the_cell": {"Al": 14, "Hf": 7, "O": 63, "Si": 14}, "density_g_per_cm3": 3.955, "youngs_modulus_gpa": 105.407, "mean_coordination": 4.486, "mean_bond_length_angstrom": 1.813, "formation_energy_ev_per_atom": -3.21, "static_dielectric_constant": 6.919, "refractive_index": 1.656, "tauc_gap_ev": 6.162, "bulk_modulus_gpa": 71.753, "shear_modulus_gpa": 41.989, "electronic_dielectric_constant": 2.699, "hse06_gap_between_levels_at_gamma_ev": 5.45, "failures": [], "structure_from_the_learned_potential": {"cubic_cell_side_angstrom": 10.851, "positions_angstrom": {"Al": [[8.139, 7.31, 8.397], [9.564, 3.584, 7.923], [6.13, 3.524, 6.62], [10.017, 0.75, 9.018], [0.024, 0.783, 1.062], [8.135, 3.474, 4.768], [7.308, 8.567, 2.674], [8.894, 7.487, 5.369], [6.681, 9.045, 6.949], [3.032, 0.812, 5.281], [3.548, 3.401, 7.099], [4.75, 0.693, 7.331], [5.125, 5.209, 4.745], [6.039, 6.987, 0.136]], "Hf": [[6.67, 0.687, 4.582], [3.632, 4.971, 1.676], [8.584, 5.953, 2.209], [2.015, 3.381, 4.025], [6.623, 2.999, 1.24], [10.5, 6.447, 10.345], [0.608, 7.759, 7.225]], "O": [[8.481, 1.975, 3.833], [1.01, 4.777, 4.978], [6.691, 4.438, 5.006], [1.263, 6.281, 8.49], [1.855, 3.829, 1.91], [4.181, 0.329, 1.262], [8.481, 7.535, 3.651], [1.598, 0.189, 0.946], [3.888, 4.534, 3.627], [2.921, 4.095, 8.527], [1.476, 9.244, 8.102], [5.825, 1.51, 2.93], [3.643, 8.795, 4.0], [9.114, 2.132, 8.638], [7.025, 2.182, 5.808], [0.319, 2.402, 3.904], [0.702, 7.726, 0.508], [9.947, 0.53, 5.299], [0.911, 0.83, 8.968], [1.882, 10.451, 4.867], [7.673, 7.479, 6.652], [4.862, 0.555, 5.513], [4.904, 5.72, 0.457], [7.921, 9.882, 1.764], [4.965, 2.403, 7.551], [6.839, 3.791, 10.342], [1.692, 7.875, 5.579], [10.187, 0.363, 2.595], [5.652, 10.33, 8.16], [6.805, 7.193, 1.727], [9.942, 8.815, 5.903], [7.976, 1.641, 1.151], [7.316, 4.459, 2.248], [3.023, 8.854, 0.976], [10.329, 5.058, 1.356], [5.554, 8.565, 10.399], [6.994, 6.319, 9.44], [2.696, 2.543, 5.779], [3.015, 0.407, 7.276], [0.422, 3.879, 7.852], [6.979, 10.847, 10.352], [7.227, 4.241, 7.753], [9.415, 3.743, 6.093], [10.797, 2.474, 0.679], [10.072, 6.324, 5.996], [5.206, 8.674, 6.165], [9.285, 4.825, 3.969], [9.838, 7.476, 8.668], [7.695, 10.204, 5.961], [3.18, 10.531, 9.738], [1.062, 4.671, 10.372], [9.581, 10.417, 7.835], [1.266, 8.56, 3.016], [9.128, 4.882, 9.192], [6.206, 9.345, 3.832], [4.612, 4.553, 6.304], [9.634, 0.106, 10.734], [8.876, 6.853, 0.448], [5.373, 6.835, 4.275], [4.507, 2.935, 1.411], [2.502, 6.502, 1.938], [3.205, 1.611, 3.485], [7.396, 8.867, 8.626]], "Si": [[7.487, 4.731, 9.248], [2.964, 10.391, 0.499], [1.851, 7.94, 1.624], [8.14, 0.136, 0.637], [10.003, 1.291, 3.86], [1.468, 4.673, 8.727], [2.074, 10.684, 8.526], [10.298, 4.895, 5.264], [5.061, 8.366, 4.602], [6.29, 9.669, 9.532], [2.066, 8.922, 4.401], [9.353, 10.288, 6.294], [0.533, 3.899, 0.928], [4.3, 1.545, 2.3]]}}, "structure_relaxed_by_dft": {"cubic_cell_side_angstrom": 10.833, "positions_angstrom": {"Al": [[8.114, 7.296, 8.38], [9.547, 3.571, 7.912], [6.123, 3.53, 6.603], [10.007, 0.754, 9.017], [0.036, 0.764, 1.074], [8.122, 3.46, 4.762], [7.294, 8.552, 2.669], [8.876, 7.473, 5.364], [6.666, 9.039, 6.941], [3.023, 0.816, 5.274], [3.548, 3.404, 7.093], [4.75, 0.703, 7.31], [5.12, 5.205, 4.731], [6.023, 6.979, 0.13]], "Hf": [[6.667, 0.686, 4.57], [3.625, 4.957, 1.663], [8.552, 5.939, 2.212], [2.022, 3.384, 4.015], [6.599, 2.974, 1.231], [10.468, 6.428, 10.322], [0.601, 7.745, 7.209]], "O": [[8.472, 1.952, 3.837], [1.021, 4.781, 4.972], [6.683, 4.437, 4.988], [1.262, 6.269, 8.467], [1.843, 3.827, 1.911], [4.195, 0.311, 1.262], [8.466, 7.529, 3.648], [1.612, 0.184, 0.947], [3.889, 4.522, 3.618], [2.925, 4.082, 8.531], [1.478, 9.227, 8.089], [5.822, 1.513, 2.919], [3.632, 8.806, 3.984], [9.088, 2.128, 8.646], [7.011, 2.184, 5.796], [0.323, 2.407, 3.898], [0.699, 7.702, 0.501], [9.96, 0.537, 5.313], [0.917, 0.84, 8.945], [1.86, 10.446, 4.862], [7.651, 7.474, 6.639], [4.857, 0.567, 5.492], [4.893, 5.707, 0.44], [7.915, 9.861, 1.76], [4.966, 2.41, 7.538], [6.816, 3.767, 10.313], [1.688, 7.857, 5.564], [10.186, 0.342, 2.606], [5.654, 10.328, 8.136], [6.783, 7.178, 1.728], [9.925, 8.801, 5.899], [7.984, 1.643, 1.16], [7.288, 4.438, 2.236], [3.026, 8.822, 0.971], [10.286, 5.033, 1.349], [5.538, 8.562, 10.382], [6.979, 6.308, 9.429], [2.699, 2.549, 5.772], [3.016, 0.413, 7.257], [0.422, 3.869, 7.841], [6.976, 0.012, 10.332], [7.23, 4.251, 7.728], [9.405, 3.728, 6.084], [10.792, 2.45, 0.67], [10.052, 6.312, 5.996], [5.188, 8.673, 6.157], [9.268, 4.815, 3.961], [9.814, 7.461, 8.643], [7.688, 10.196, 5.952], [3.189, 10.514, 9.718], [1.057, 4.666, 10.361], [9.565, 10.399, 7.842], [1.252, 8.554, 3.006], [9.118, 4.871, 9.191], [6.198, 9.344, 3.827], [4.602, 4.559, 6.293], [9.632, 0.098, 10.722], [8.844, 6.842, 0.445], [5.353, 6.833, 4.261], [4.478, 2.926, 1.4], [2.49, 6.482, 1.958], [3.198, 1.604, 3.481], [7.379, 8.853, 8.617]], "Si": [[7.472, 4.719, 9.236], [2.976, 10.361, 0.497], [1.844, 7.919, 1.622], [8.138, 0.138, 0.638], [10.002, 1.284, 3.865], [1.468, 4.665, 8.719], [2.078, 10.668, 8.506], [10.286, 4.884, 5.258], [5.046, 8.368, 4.591], [6.277, 9.667, 9.516], [2.05, 8.917, 4.391], [9.343, 10.278, 6.298], [0.522, 3.887, 0.927], [4.293, 1.536, 2.294]]}}, "run_times": ["melt and quench on the learned potential PET-MAD-S 1.6 (with VASP's single points, to correct its pressure), 6 runs (98 to 103 atoms): 5,504 to 9,118 s each on 4 vCPUs (AMD EPYC, Intel Xeon).", "r²SCAN+rVV10 relaxation in VASP, 6 runs (98 to 103 atoms): 236 to 571 s each on 16 vCPUs (AMD EPYC, Intel Xeon).", "r²SCAN response to a field in VASP, 4 runs (98 to 103 atoms): 658 to 3,553 s each on 16 vCPUs (AMD EPYC, Intel Xeon).", "r²SCAN+rVV10 force constants in VASP, 4 runs (98 to 103 atoms): 402 to 688 s each on 16 vCPUs (AMD EPYC).", "r²SCAN+rVV10 elastic constants in VASP, 6 runs (98 to 103 atoms): 611 to 1,665 s each on 16 vCPUs (AMD EPYC, Intel Xeon).", "HSE06 levels in VASP, 4 runs (98 to 103 atoms): 137 to 180 s each on 16 vCPUs (AMD EPYC, Intel Xeon).", "r²SCAN optical spectrum in VASP, 4 runs (98 to 103 atoms): 366 to 542 s each on 16 vCPUs (AMD EPYC, Intel Xeon)."]}